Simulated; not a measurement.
{"formula": "Cu2ZnGeS4", "space_group": "I-4", "property": "dielectric response", "method": {"name": "r²SCAN perturbation theory, at 0 K", "program": "dft", "known_error": "In our tests against measurements, in r²SCAN, electronic permittivities over 5, in transition metals' compounds, were typically 16% too high (12 crystals), and static ones under 20 in those compounds were 13% off (10, mostly measured at room temperature)."}, "notes": ["In our tests on crystals that have gaps under 1.5 eV and no Pb or Bi, the electronic permittivity was up to 40% off.", "Our six compounds of Cu had electronic permittivities 15 to 38% too high.", "The indices and the reflectance, at normal incidence, hold well below the gap and above the vibrations, and the polarisability is by Clausius and Mossotti's relation. A single permittivity is a mean over directions, and the single index and the reflectance follow from the mean electronic permittivity. The principal indices are listed lowest first, and the birefringence is their spread.", "Tensors have x along a and y in the plane of a and b, and a Born tensor is that of the atom at its site's listed position, with a row for each direction of the field. An element's sites are numbered in the structure's order.", "The listed frequencies are harmonic, at Γ and transverse, with each degenerate set given once. Stability away from Γ wasn't calculated.", "The static permittivity is for a cell that keeps its shape, so it leaves out any part from a piezoelectric strain.", "The remaining notes are on the crystal's structure and ground state.", "r²SCAN puts Cu's and Ag's filled d levels too high, so such a compound's gap is typically 0.6 to 1.1 eV too narrow, and can close."], "values": {"static_permittivity": 10.4, "electronic_permittivity": 8.22, "ionic_permittivity": 2.19, "refractive_index": 2.87, "principal_refractive_indices": [2.861, 2.87, 2.87], "birefringence": 0.009, "reflectance_below_the_gap": 0.233, "electronic_polarisability_Å3_per_formula_unit": 25.0, "static_permittivity_tensor": [[10.3, 0, 0], [0, 10.3, 0], [0, 0, 10.7]], "electronic_permittivity_tensor": [[8.24, 0, 0], [0, 8.24, 0], [0, 0, 8.19]], "born_charges_e": [{"site": "Cu1", "mean": 0.66, "tensor": [[0.64, 0.32, 0], [-0.32, 0.64, 0], [0, 0, 0.69]]}, {"site": "Cu2", "mean": 0.66, "tensor": [[0.7, -0.06, 0], [0.06, 0.7, 0], [0, 0, 0.6]]}, {"site": "Zn", "mean": 2.09, "tensor": [[1.99, 0.26, 0], [-0.26, 1.99, 0], [0, 0, 2.28]]}, {"site": "Ge", "mean": 2.99, "tensor": [[2.99, 0.04, 0], [-0.04, 2.99, 0], [0, 0, 2.99]]}, {"site": "S", "mean": -1.6, "tensor": [[-1.78, 0.08, -0.76], [0.36, -1.38, 0.15], [-0.75, 0.02, -1.64]]}], "infrared_active_frequencies_cm-1": [81, 99, 106, 117, 165, 189, 254, 267, 300, 339, 359, 367], "permittivity_that_each_adds": [0.0, 0.07, 0.01, 0.03, 0.05, 0.07, 0.37, 0.46, 0.39, 0.08, 0.43, 0.24], "other_optical_frequencies_cm-1": [297, 300, 341], "highest_polar_longitudinal_frequency_cm-1": 387}, "measured": ["Measured on Cu2ZnGeS4 (phase not stated): electronic permittivity 6.3 (Sellmeier extrapolation to infinite wavelength, spectroscopic ellipsometry).", "Measured: refractive index 2.65 (at 886 nm, variable-angle spectroscopic ellipsometry)."], "structure": {"cell": {"a": 5.307, "c": 10.524}, "sites": [["Cu", "2a", 0, 0, 0], ["Cu", "2c", 0, 0.5, 0.25], ["Zn", "2b", 0, 0, 0.5], ["Ge", "2d", 0, 0.5, 0.75], ["S", "8g", 0.2423, 0.2501, 0.8729]], "relaxed_in": "r²SCAN", "starting_structure": "a calculated one from the Materials Cloud three-dimensional crystals database, as copied in the data set Massive Atomic Diversity"}, "ground_state": {"method": "r²SCAN", "program": "dft", "energy_above_hull_meV_per_atom": 0, "magnetic_order": "none"}, "notes_on_the_results": {"notes": ["Of the 2.19 that the ions add to the mean permittivity, 0.46 comes from the vibration at 267 cm⁻¹ (kinetic energy 78% S and 14% Cu), 0.43 from that at 359 cm⁻¹ (73% S and 27% Ge) and 0.39 from that at 300 cm⁻¹ (77% S and 17% Zn). The lowest vibration that adds 0.1 or more is at 254 cm⁻¹ (76% S and 14% Cu), and adds 0.37. The polar vibrations' mean frequency, weighted by what each adds and taken over inverse squares, is 275 cm⁻¹. That leaves out those under 117 cm⁻¹, which together add only 0.08.", "The lowest optical vibration's kinetic energy is 71% Cu, 15% S and 12% Zn, and the highest one's 74% S and 26% Ge."]}, "run_times": {"this_property": ["r²SCAN DFPT Γ-point phonons, permittivity and Born charges with their ground state (8 atoms, 144 k-points, 8×8×8 k-mesh for the field's response in a reduced basis): 5.2 min on 16 vCPUs (Intel Xeon)."]}}